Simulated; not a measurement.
{"formula": "Cs2Mn(SO4)2·6H2O", "space_group": "P2_1/c", "property": "surface energy and band edges", "of": {"face": "(0 0 1)", "termination": "H, with half a plane of O at 0.17 Å, H at 0.90 Å, O at 1.01 Å, 2 H at 1.11 Å, half a plane of O at 1.56 Å and CsO at 1.86 Å beneath it as cut"}, "method": {"name": "r²SCAN+U (U = 1.7 eV on Mn) on a slab", "program": "dft"}, "notes": ["The cut isn't flat, but goes round some atoms.", "With a U, the d or f electrons at a face may have several states, and no other was sought.", "The slab is bare and stoichiometric. A learned potential (PET-OMat) chose its cut and starting positions, from which r²SCAN+U relaxed it, with its middle held.", "The remaining notes are on the crystal's structure and ground state.", "In our tests on oxides of divalent Mn or Ni, the gap in r²SCAN with a U was mostly too narrow, by up to 1.8 eV.", "r²SCAN+U can choose the wrong magnetic order, or give one to a crystal that really has none."], "caution": "Some of these results are doubtful; see the notes after them.", "values": {"surface_energy_J_per_m2": null, "ionisation_energy_eV": null, "electron_affinity_eV": null}, "structure": {"cell": {"a": 6.388, "b": 12.946, "c": 9.388, "beta": 107.11}, "sites": [["Cs", "4e", 0.3546, 0.1441, 0.6324], ["Mn", "2a", 0, 0, 0], ["H", "4e", 0.0247, 0.6867, 0.6576], ["H", "4e", 0.079, 0.6011, 0.7814], ["H", "4e", 0.0899, 0.1312, 0.2426], ["H", "4e", 0.3182, 0.6442, 0.5205], ["H", "4e", 0.321, 0.1023, 0.219], ["H", "4e", 0.3443, 0.5661, 0.4014], ["S", "4e", 0.2612, 0.6441, 0.1025], ["O", "4e", 0.0013, 0.1138, 0.8237], ["O", "4e", 0.0613, 0.6811, 0.1376], ["O", "4e", 0.1649, 0.1149, 0.1683], ["O", "4e", 0.2007, 0.5783, 0.9681], ["O", "4e", 0.304, 0.5704, 0.4943], ["O", "4e", 0.3919, 0.7338, 0.08], ["O", "4e", 0.3977, 0.5821, 0.2299]], "relaxed_in": "r²SCAN+U (U = 1.7 eV on Mn)", "starting_structure": "a calculated one from the Materials Project", "slab": {"atoms": 186, "thickness_A": 26.9, "surface_cell": {"a": 6.39, "b": 12.95, "gamma": 90.0}}}, "ground_state": {"method": "r²SCAN+U", "program": "dft", "energy_above_hull_meV_per_atom": 0, "magnetic_order": "ferromagnetic", "kind_of_order_is_decided_in_this_method": false}, "notes_on_the_results": {"notes": ["More than 3.5 Å below the face, neighbouring atoms move 0.5 Å against each other as the slab relaxes, so it may no longer be a piece of this crystal. So its figures are unreliable, and none is given as a value.", "The cut breaks 2.4 Cs–O (3.14 Å) and 2.4 Mn–O (2.22 Å) bonds per nm², besides 2.4 Cs–O (3.67 Å) contacts and 9.7 H···O (1.74 to 1.80 Å) hydrogen bonds, for the two new faces together.", "The remaining notes are on the crystal's structure and ground state.", "The magnetic order is undecided, since the lowest states are too close to rank with confidence.", "The gap depends on the order: in r²SCAN+U and on the same k-points, another state, with opposed spins and no net moment, has a gap that is 0.07 eV wider."], "on_the_method": {"known_error": "None applies, since it gives no value."}}, "run_times": {"this_property": ["The learned potential PET-OMat, first guess at the structure, which DFT may not use (62 atoms): 21 s on 4 vCPUs (AMD EPYC).", "The learned potential PET-OMat, screening and relaxations of candidate slabs, 5 runs: from 7 s (at most 96 atoms) to 35 min (at most 200 atoms, 13 faces) on 16 vCPUs (AMD EPYC), summing to 48 min.", "r²SCAN+U relaxation in a fixed cell, 7 runs (spin-polarised, cell with vacuum): from 83 s (62 atoms, 6 k-points, 9 steps) to 11 min (124 atoms, 6 k-points, 15 steps) on 16 vCPUs, summing to 43 min.", "r²SCAN+U single point, 12 runs (spin-polarised): from 15 s (62 atoms, 24 k-points) to 4.5 min (124 atoms, 12 k-points, cell with vacuum) on 16 vCPUs, summing to 20 min.", "r²SCAN+U single point with band energies, 5 runs (spin-polarised): from 29 s (62 atoms, 8 k-points, bands at 1 k-point) to 22 min (310 atoms, 4 k-points, bands at 12 k-points, cell with vacuum) on 16 vCPUs (Intel Xeon), summing to 42 min.", "HSE06 single point (62 atoms, 8 k-points, spin-polarised): 50 s on 32 vCPUs (Intel Xeon).", "HSE06 single point, 2 runs (spin-polarised, cell with vacuum): 3.1 min (62 atoms, 4 k-points) and 3.3 min (186 atoms, 1 k-point) on 16 vCPUs (Intel Xeon).", "Together these used 43 vCPU-hours.", "These runs were for 4 cuts of its faces together."]}}